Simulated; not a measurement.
{"formula": "CaZrV2O8", "space_group": "I-4m2", "property": "point defect", "of": {"defect": "Nb on Zr's site"}, "method": {"name": "r²SCAN supercell at one k-point, searched from several starting structures in PBEsol, relaxed in VASP, given its energies by single points in our DFT code, corrected for its size, and set against HSE06's band edges", "program": "VASP 6.6.1 for the supercells' structures, with our DFT code for their energies, our DFT code for the band edges and the permittivity, and pydefect 0.10.1 for the correction", "known_error": "Twenty donors' levels were 0.15 eV from measured ones on average, but the seven deeper than 0.1 eV were 0.4 off and the worst 1.4; formation energies were 0.5 eV off for Schottky and Frenkel pairs, nearly all in halides, and a like calculation of neutral oxygen vacancies was 0.8 eV off. All those tests but the oxygen vacancies' had VASP's energies for the supercells, and not our DFT code's. The cells weren't relaxed again in our DFT code, which would usually change the energies only slightly. A capture's relaxation and emission peak are more sensitive to that."}, "notes": ["Charges from +1 to −1 were calculated, in a supercell of 72 atoms whose images lie 9.9 Å apart. There, at one mean-value k-point, away from Γ, VASP relaxed ten defect structures with PBEsol, and then, with r²SCAN, the best at each charge that the defect held. A relaxation stops, often at its first step in the second functional, once it is predicted to gain under 4 meV more in the first or 8 meV in the second, and that gain is counted. One that runs out of steps may have up to 50 meV left. The size correction (after Kumagai and Oba) uses a static permittivity of 13 to 21 by axis.", "Where Nb has a partly filled d or f shell, its levels are less sure, since r²SCAN misplaces such a shell.", "Only the nearest neighbours are listed, so longer bonds may be left out. In such a compound of V, HSE06's gap may be too wide as well as too narrow, and the levels' depths err with it. The edges' error also passes into the formation energies of charged states, and of those with a shallow or localised carrier.", "The remaining notes are on the crystal's structure and ground state.", "In our tests on thirteen oxides of pentavalent V, the gap in r²SCAN was from 13% narrower than the measured one to 30% wider, and more often wider."], "structure": {"cell": {"a": 7.011, "c": 6.143}, "sites": [["Ca", "2a", 0, 0, 0], ["Zr", "2c", 0, 0.5, 0.25], ["V", "2b", 0, 0, 0.5], ["V", "2d", 0, 0.5, 0.75], ["O", "8i", 0.1964, 0, 0.6649], ["O", "8i", 0.3219, 0, 0.0612]], "relaxed_in": "r²SCAN", "starting_structure": "a calculated one from the Materials Project"}, "values": {"host_band_gap_eV": 3.98, "stable_charges": [1, 0], "transition_levels": [{"charges": "+1/0", "above_valence_band_eV": 3.24, "below_conduction_band_eV": 0.74}], "formation_energy_with_fermi_level_at_valence_band_top_eV": {"+1": -1.98, "0": 1.26, "-1": 5.24}, "formation_energy_with_fermi_level_in_mid_gap_eV": 0.01, "growth_for_these_energies": {"favours_the_defect": "most", "chemical_potentials_from_elements_at_0_K_eV": {"Nb": -5.3, "Zr": -7.41}, "in_equilibrium_with": ["solid Ca₂V₂O₇ from the Materials Project", "solid V₆O₁₃ from the Materials Project", "solid CaNb₂O₆ from the Materials Project"]}, "unpaired_electrons": {"+1": 0, "0": 1}, "capture_of_a_carrier": {"charge_before": 0, "captures": "hole", "zero_phonon_line_eV": 3.24, "relaxation_energy_eV": 0.5, "mean_phonon_energy_meV": 96, "huang_rhys_factor": null, "classical_barrier_to_nonradiative_capture_eV": null, "emission_peak_if_radiative_eV": 2.74, "emission_width_at_300_K_eV": 0.53}}, "ground_state": {"method": "r²SCAN", "program": "our DFT code", "energy_above_hull_meV_per_atom": 0, "magnetic_order": "none"}, "notes_on_the_results": {"notes": ["Aligned by the mean electrostatic potential, HSE06's valence-band top lies 0.67 eV below r²SCAN's, and its conduction-band bottom 0.45 eV above r²SCAN's, whose gap is 2.86 eV with the supercell's settings. Unless it is said below, a deep level stays put while those edges move, so its depth changes by that edge's shift.", "The formation energies and levels are from single points in our DFT code with r²SCAN, at the same k-point, on the structures that VASP relaxed: the perfect cell's and the defect's at charges of +1, 0 and −1. The elements' energies are our DFT code's too, as the chemical potentials are. The structures, the spins, the orbitals that decide which states count and the relaxation that follows a capture are VASP's. So are r²SCAN's own gap and band edges above, and the energy by which the perfect crystal traps a carrier, which therefore compares only roughly with the energies here.", "No negative state was found to be stable in the gap (though −1 misses by under 0.01 eV).", "At a charge of +1, it has 8 O at 2.08 to 2.21 Å, where Zr had 8 O at 2.19 to 2.28 Å. At a charge of 0, with one unpaired electron and 51% of the atoms' spin on one Nb, it has 8 O at 2.14 to 2.22 Å, where Zr had 8 O at 2.19 to 2.28 Å.", "At a charge of 0 the defect can capture a hole from the valence-band top, which frees 3.24 eV. The atoms then move, by 0.8 amu^½ Å in mass-weighted distance, and give 0.50 eV to phonons, so the emission peaks at 2.74 eV. Of that relaxation, 0.31 eV is the correction for the cell's size, mostly for the ions' polarisation beyond it. The motion and its forces are only those within the cell. By the forces that set off that motion, the phonons' mean energy is 96 meV. That makes the band 0.52 eV wide at half its height in the cold, and 0.53 eV at 300 K. The classical barrier to capture and the Huang–Rhys factor are too sensitive to the small forces that were left on the initial structure to be given. Any error in HSE06's gap passes into these energies. Stiff modes rule the phonons' mean energy, so a Huang–Rhys factor made from it would be a lower bound. This isn't the light of a transition within Nb's own d or f shells, which wasn't calculated. The hole is taken from its band's edge, though by this method it first traps itself in this crystal, by 0.35 eV, which would lower the zero-phonon line by as much. In our tests in GaN, this method's emission peaks were 0.15 to 0.9 eV too low.", "O₂ is taken as no richer than at 1000 K and 1 bar, and all else is at 0 K. With the Fermi level less than 1.98 eV above the valence-band top its energy is below zero, so it would form until it had pushed the Fermi level back."]}, "run_times": {"this_property": ["Our DFT code, r²SCAN single point, 5 runs: from 4 s (12 atoms, 4×4×4 k-mesh) to 64 s (72 atoms, 1 k-point, spin-polarised) on 4 vCPUs, summing to 2.9 min.", "Our DFT code, HSE06 single point with band energies (12 atoms, 4×4×4 k-mesh, bands at 1 k-point): 28 s on 16 vCPUs (AMD EPYC).", "Our DFT code, r²SCAN single point with band energies (12 atoms, 5×5×5 k-mesh, bands at 4 k-points): 8 s on 4 vCPUs (AMD EPYC).", "Our DFT code, r²SCAN DFPT Γ-point phonons, permittivity and Born charges with their ground state (12 atoms, 5×5×5 k-mesh, further k-points of its own for the field's response): 1.8 min on 4 vCPUs (Intel Xeon Platinum 8488C).", "pydefect, finite-size charge corrections, 12 runs: 2 to 3 s each on 4 vCPUs (AMD EPYC), summing to 28 s.", "Its runs, timed or not, include those on the perfect crystal, and any on an element, but not those behind its hull of competing phases."]}}